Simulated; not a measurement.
{"material": "amorphous SiO₂/largely crystalline HfO₂ with an oxide layer of 50% Ga and 50% Po", "family": "dipole layers between amorphous silica and largely crystalline hafnia", "design": {"dopant": "Ga", "codopant": "Po", "share": 50}, "added_cations_1e14_per_cm2": {"Ga": 3.63, "Po": 3.63}, "method": "Learned potentials made this structure. NEP89 quenched the two films, and PET-MAD relaxed them, and then, with every mass set to 25 u, melted the middle of the stack at 5000 K, held it at 3200 K for 4.5 ps, cooled it to 1400 K in 9 ps and then to 100 K, and relaxed it. r²SCAN at 500 eV (PAW, Γ point, dipole correction) then relaxed it for up to 12 steps, towards 0.12 eV/Å. Atoms tagged 0 stayed where the potentials put them, and those tagged 2 moved as one body. The undoped stacks' and crystalline oxides' values were calculated beforehand in the DFT code, with the same PAW files. A threshold shift is the vacuum step of a blank, which is the same stack with a layer of HfO₂, less this stack's.", "check_against_measurements": "This method missed its check: for six elements, differences between mean shifts were 0.32 V off, where 0.25 was allowed and predicting no change gives 0.44. That supports a large change's direction, and not its size. The other quantities are unchecked. No measured shift was compared for Ga. No measured shift was compared for Po.", "limits": "There is no silicon channel, gate metal or fixed charge, and the layer was put at the interface by hand. The potentials have no explicit long-range electrostatics. PET-MAD's energies favour large dipoles more than r²SCAN's do, so it probably exaggerates differences between layers. The slab's free faces can set its gap. The melt's height is fixed by an assumed volume for each oxide, which the added thickness mostly repeats.", "note": "This is one small glass. Its step scatters from glass to glass by 0.6 to 1.2 V, depending on the layer, so only the mean of many is a prediction. A state's shares are as the DFT code divides it among the atoms, and another division would give other shares.", "zero_of_the_shifts": "The blank only adds HfO₂ to HfO₂, which should shift nothing, yet its vacuum step lies 0.26 ± 0.05 V from that of the stack with no layer, for an unknown cause. So the zero of these shifts is unsure by about that much, and those from the blank were mostly more negative than the measured ones.", "threshold_shift_of_all_cells_V": {"mean": -0.516, "standard_error": 0.066, "cells": 127, "mean_from_the_stack_with_no_layer": -0.252}, "r2SCAN": {"vacuum_step_hafnia_less_silica_eV": -1.138, "slab_gap_eV": 2.436, "highest_filled_state_shares": {"Si": 0.0, "O": 0.9, "Hf": 0.04, "Po": 0.04, "Ga": 0.01}, "lowest_empty_state_shares": {"Si": 0.0, "O": 0.45, "Hf": 0.08, "Po": 0.48, "Ga": 0.0}, "threshold_shift_V": -1.264, "largest_force_left_eV_per_angstrom": 0.334, "dopants": {"Ga": {"effective_coordination_number": 4.22, "oxygen_bond_angstrom": 1.872, "share_of_its_oxygens_on_Si": 0.44, "share_of_its_oxygens_on_Hf": 0.56}, "Po": {"effective_coordination_number": 3.41, "oxygen_bond_angstrom": 2.076, "share_of_its_oxygens_on_Si": 0.27, "share_of_its_oxygens_on_Hf": 0.67}}, "Si_O_Si_bridges": 43, "oxygens_on_one_Si": 11, "O_O_bonds": 0}, "structure_from_the_learned_potentials": {"cell_angstrom": [10.5, 10.5, 29.0], "elements": "Si O O O O O Si Si Si O O Si O O O O Si O Si O O Si Si O O O Si O O Si O O Si Si O Si O Si O O Si Si Si O O O O O Si O O O O O O O O O Si O O O Si O Si O Si O O O Si O Hf Hf Hf O O O O O O O O O O O O Hf Hf Hf O O Hf Hf Hf O Hf Hf O Hf Hf O O O O O Hf O O O Hf Hf O Hf O O O Hf O Hf O O O O O O O O Hf O O O O O O Hf Hf Hf O Hf O O O O O O O Po Ga O Po Ga Ga O O O O Po Po O O O O Ga O O", "tags": "1110001011101001010110000001010001111000110010010101001010110110100101012222112221122111111211222121212111221111211122122111122222122121222111221111111111111111111111", "positions_angstrom": [[9.487, 5.938, 11.21], [8.962, 5.077, 9.861], [4.325, 2.272, 11.162], [1.648, 9.165, 5.66], [3.771, 7.743, 5.282], [7.476, 1.032, 5.923], [4.295, 9.44, 13.646], [8.667, 5.42, 8.336], [5.955, 5.389, 11.806], [2.272, 6.862, 12.653], [8.861, 4.687, 12.231], [5.131, 8.196, 6.069], [0.901, 8.895, 11.536], [7.151, 5.95, 8.216], [3.136, 3.356, 7.225], [8.93, 7.438, 10.661], [9.757, 3.975, 6.313], [6.598, 6.707, 11.16], [4.71, 3.02, 7.197], [6.219, 4.023, 10.943], [2.017, 4.243, 9.439], [0.182, 9.459, 6.276], [2.316, 7.725, 5.978], [6.136, 0.165, 7.945], [9.752, 8.157, 5.938], [8.655, 4.036, 7.502], [6.038, 0.501, 6.385], [2.274, 0.604, 11.23], [9.465, 2.635, 5.508], [1.348, 4.285, 10.919], [4.958, 1.707, 6.259], [1.26, 6.576, 5.559], [10.224, 6.617, 6.123], [3.864, 0.729, 11.35], [4.389, 5.74, 11.908], [5.592, 2.675, 10.261], [6.586, 5.22, 13.359], [5.891, 5.716, 7.227], [1.317, 1.88, 8.526], [0.708, 3.971, 7.03], [6.12, 10.494, 9.554], [3.548, 7.154, 11.671], [0.189, 0.71, 8.685], [9.818, 6.382, 7.695], [7.489, 8.722, 12.571], [0.458, 9.828, 7.851], [9.933, 0.17, 5.56], [6.672, 1.42, 10.244], [9.016, 1.282, 6.276], [0.59, 5.705, 11.029], [6.062, 6.858, 6.053], [10.345, 0.392, 10.2], [9.345, 1.273, 7.897], [4.539, 5.926, 8.118], [3.519, 7.423, 10.035], [2.402, 7.455, 7.588], [9.685, 6.751, 12.885], [9.585, 5.311, 5.385], [0.801, 10.465, 11.456], [0.317, 3.015, 10.97], [4.741, 8.423, 7.639], [4.604, 10.377, 10.153], [7.211, 8.898, 14.163], [5.104, 2.772, 8.741], [7.507, 8.07, 11.081], [5.697, 9.625, 5.562], [1.774, 3.389, 8.096], [2.373, 4.014, 12.107], [5.662, 4.224, 6.627], [4.347, 8.346, 12.422], [3.788, 7.325, 8.395], [6.992, 9.205, 10.039], [4.413, 4.501, 23.278], [7.913, 9.754, 23.297], [6.163, 1.837, 22.182], [7.913, 0.722, 21.904], [2.778, 7.148, 20.077], [1.366, 5.469, 15.72], [6.164, 8.459, 23.666], [4.414, 3.248, 21.694], [7.916, 8.503, 21.711], [9.62, 7.645, 20.027], [7.959, 6.85, 18.012], [6.161, 5.648, 23.711], [6.16, 0.402, 23.718], [6.198, 4.92, 16.379], [6.354, 1.923, 20.102], [10.323, 3.748, 15.715], [4.531, 8.37, 19.491], [2.434, 6.308, 17.192], [4.423, 6.401, 18.225], [4.413, 0.721, 21.896], [5.779, 6.927, 16.586], [0.764, 3.484, 19.384], [4.412, 9.755, 23.294], [0.912, 0.722, 21.897], [0.913, 4.502, 23.284], [7.854, 3.312, 19.582], [4.415, 8.501, 21.71], [6.3, 0.64, 18.596], [7.911, 4.501, 23.282], [4.018, 6.63, 15.785], [2.663, 0.405, 23.714], [0.541, 0.015, 16.306], [6.09, 7.139, 20.143], [2.434, 4.609, 18.545], [2.664, 7.091, 22.191], [9.659, 3.209, 23.657], [8.719, 4.81, 15.174], [9.554, 1.9, 16.137], [2.528, 0.809, 18.659], [1.108, 8.346, 19.498], [9.666, 8.461, 23.667], [7.708, 8.305, 19.438], [9.458, 4.677, 19.869], [0.653, 6.79, 18.212], [7.913, 5.976, 21.898], [9.662, 1.84, 22.186], [2.312, 8.359, 17.306], [9.664, 7.092, 22.192], [2.665, 5.65, 23.712], [2.931, 9.64, 19.669], [9.681, 2.057, 19.853], [6.071, 9.707, 19.944], [2.477, 2.164, 20.059], [2.664, 3.21, 23.649], [0.908, 3.249, 21.7], [9.664, 0.404, 23.718], [2.663, 1.838, 22.18], [7.912, 3.249, 21.697], [4.411, 0.932, 17.978], [9.663, 5.65, 23.712], [0.914, 5.974, 21.898], [0.372, 8.852, 14.452], [0.913, 8.5, 21.71], [9.725, 0.926, 17.98], [0.913, 9.756, 23.293], [6.164, 7.092, 22.19], [6.162, 3.207, 23.651], [9.918, 0.462, 14.657], [4.516, 3.404, 14.46], [7.781, 2.036, 18.005], [4.414, 5.974, 21.893], [2.663, 8.462, 23.664], [4.404, 0.339, 12.821], [7.354, 7.414, 14.908], [8.214, 10.013, 18.395], [4.353, 4.863, 19.656], [0.721, 7.833, 12.976], [8.19, 10.044, 14.724], [9.074, 2.623, 11.882], [8.362, 6.079, 13.965], [1.678, 9.151, 15.765], [3.057, 9.459, 14.623], [10.478, 0.661, 12.679], [0.58, 10.176, 18.91], [10.213, 4.302, 17.626], [6.454, 3.666, 14.914], [2.74, 4.64, 14.054], [9.21, 2.458, 13.873], [1.421, 3.185, 14.575], [1.034, 2.092, 17.958], [5.673, 9.27, 14.512], [9.517, 5.968, 18.492], [6.249, 4.415, 19.102], [5.724, 8.558, 17.749]]}, "structure_after_r2SCAN": {"cell_angstrom": [10.5, 10.5, 29.0], "elements": "Si O O O O O Si Si Si O O Si O O O O Si O Si O O Si Si O O O Si O O Si O O Si Si O Si O Si O O Si Si Si O O O O O Si O O O O O O O O O Si O O O Si O Si O Si O O O Si O Hf Hf Hf O O O O O O O O O O O O Hf Hf Hf O O Hf Hf Hf O Hf Hf O Hf Hf O O O O O Hf O O O Hf Hf O Hf O O O Hf O Hf O O O O O O O O Hf O O O O O O Hf Hf Hf O Hf O O O O O O O Po Ga O Po Ga Ga O O O O Po Po O O O O Ga O O", "tags": "1110001011101001010110000001010001111000110010010101001010110110100101012222112221122111111211222121212111221111211122122111122222122121222111221111111111111111111111", "positions_angstrom": [[9.584, 6.046, 11.17], [9.036, 5.076, 9.842], [4.423, 2.297, 11.195], [1.648, 9.165, 5.66], [3.771, 7.743, 5.282], [7.476, 1.032, 5.923], [4.335, 9.431, 13.565], [8.667, 5.42, 8.336], [6.016, 5.431, 11.764], [2.318, 6.872, 12.637], [8.855, 4.818, 12.147], [5.131, 8.196, 6.069], [1.003, 8.918, 11.486], [7.151, 5.95, 8.216], [3.136, 3.356, 7.225], [8.988, 7.479, 10.534], [9.757, 3.975, 6.313], [6.662, 6.743, 11.094], [4.71, 3.02, 7.197], [6.297, 4.06, 10.869], [2.032, 4.234, 9.427], [0.182, 9.459, 6.276], [2.316, 7.725, 5.978], [6.136, 0.165, 7.945], [9.752, 8.157, 5.938], [8.655, 4.036, 7.502], [6.038, 0.501, 6.385], [2.415, 0.609, 11.113], [9.465, 2.635, 5.508], [1.396, 4.282, 10.924], [4.958, 1.707, 6.259], [1.26, 6.576, 5.559], [10.224, 6.617, 6.123], [3.98, 0.746, 11.351], [4.452, 5.776, 11.847], [5.628, 2.704, 10.237], [6.623, 5.214, 13.285], [5.891, 5.716, 7.227], [1.317, 1.88, 8.526], [0.708, 3.971, 7.03], [6.191, 10.516, 9.535], [3.564, 7.158, 11.631], [0.189, 0.71, 8.685], [9.818, 6.382, 7.695], [7.52, 8.822, 12.431], [0.458, 9.828, 7.851], [9.933, 0.17, 5.56], [6.74, 1.464, 10.198], [9.016, 1.282, 6.276], [0.662, 5.724, 10.976], [6.062, 6.858, 6.053], [10.403, 0.444, 10.237], [9.345, 1.273, 7.897], [4.539, 5.926, 8.118], [3.511, 7.434, 10.008], [2.402, 7.455, 7.588], [9.753, 6.84, 12.77], [9.585, 5.311, 5.385], [0.95, 10.503, 11.447], [0.338, 3.052, 11.101], [4.741, 8.423, 7.639], [4.707, 10.39, 10.159], [7.274, 8.89, 14.029], [5.104, 2.772, 8.741], [7.57, 8.098, 10.979], [5.697, 9.625, 5.562], [1.774, 3.389, 8.096], [2.494, 4.057, 12.049], [5.662, 4.224, 6.627], [4.363, 8.383, 12.317], [3.788, 7.325, 8.395], [7.083, 9.224, 9.923], [4.223, 4.993, 22.877], [7.723, 10.245, 22.895], [5.973, 2.328, 21.78], [7.723, 1.213, 21.503], [2.588, 7.655, 19.688], [1.386, 5.602, 15.566], [5.975, 8.951, 23.264], [4.224, 3.74, 21.292], [7.727, 8.995, 21.31], [9.435, 8.13, 19.609], [7.78, 7.305, 17.689], [5.971, 6.14, 23.31], [5.97, 0.894, 23.316], [6.239, 5.272, 16.192], [6.195, 2.469, 19.694], [10.509, 3.912, 15.746], [4.298, 8.875, 19.045], [2.329, 6.686, 16.966], [4.282, 6.802, 17.925], [4.223, 1.212, 21.495], [5.692, 7.258, 16.245], [0.574, 4.012, 19.102], [4.222, 10.247, 22.892], [0.723, 1.214, 21.496], [0.723, 4.994, 22.882], [7.75, 3.852, 19.19], [4.225, 8.992, 21.308], [6.105, 1.183, 18.223], [7.722, 4.993, 22.88], [3.905, 6.847, 15.514], [2.473, 0.897, 23.313], [0.568, 0.421, 15.987], [5.858, 7.651, 19.764], [2.217, 5.107, 18.362], [2.475, 7.583, 21.789], [9.47, 3.701, 23.255], [8.818, 4.698, 14.928], [9.364, 2.167, 15.713], [2.32, 1.298, 18.201], [0.95, 8.853, 19.11], [9.476, 8.953, 23.266], [7.456, 8.79, 19.028], [9.344, 5.212, 19.683], [0.486, 7.31, 17.793], [7.724, 6.468, 21.497], [9.472, 2.331, 21.784], [2.337, 8.78, 17.149], [9.474, 7.584, 21.79], [2.475, 6.142, 23.31], [2.739, 10.204, 19.302], [9.488, 2.531, 19.442], [5.833, 10.216, 19.511], [2.242, 2.607, 19.63], [2.474, 3.701, 23.248], [0.718, 3.741, 21.298], [9.474, 0.896, 23.317], [2.473, 2.33, 21.778], [7.722, 3.741, 21.295], [4.223, 1.419, 17.574], [9.473, 6.141, 23.31], [0.725, 6.466, 21.496], [0.317, 8.789, 14.468], [0.723, 8.992, 21.308], [9.509, 1.363, 17.629], [0.723, 10.248, 22.891], [5.974, 7.584, 21.788], [5.972, 3.699, 23.249], [9.78, 0.654, 14.385], [4.582, 3.516, 14.536], [7.552, 2.601, 17.546], [4.224, 6.466, 21.491], [2.473, 8.954, 23.262], [4.571, 0.346, 12.801], [7.481, 7.409, 14.702], [8.002, 10.534, 18.031], [4.27, 5.342, 19.387], [0.799, 7.901, 12.965], [8.14, 10.073, 14.642], [8.87, 2.908, 11.376], [8.45, 6.042, 13.816], [1.623, 9.465, 15.566], [3.042, 9.537, 14.44], [10.915, 0.653, 12.797], [0.389, 10.692, 18.542], [9.922, 4.794, 17.453], [6.558, 3.78, 14.993], [2.843, 4.672, 13.996], [8.67, 2.111, 13.155], [1.5, 3.264, 14.514], [0.8, 2.697, 17.466], [5.681, 9.064, 14.46], [9.365, 6.51, 18.252], [6.189, 5.036, 18.933], [5.628, 8.916, 17.394]]}, "run_times": ["melt and quench of 2 cells with the learned potential PET-MAD, 64 runs (166 atoms): 2,006 to 6,921 s each on 4 vCPUs (AMD EPYC, Intel Xeon).", "r²SCAN relaxation, 128 runs (166 atoms): 451 to 1,874 s each on 16 vCPUs (AMD EPYC, Intel Xeon).", "HSE06 single point, 4 runs (166 atoms): 658 to 1,834 s each on 16 vCPUs (AMD EPYC, Intel Xeon)."]}